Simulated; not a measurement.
{"formula": "Sr2AlO3Cl", "space_group": "P4/nmm", "property": "spin–orbit splittings at the band edges", "method": {"name": "r²SCAN with spin–orbit coupling", "program": "dft", "known_error": "In our tests on 11 semiconductors with no atom heavier than tellurium, r²SCAN's split-off energies were typically 5% under the measured ones (in Carrier and Wei, arXiv:cond-mat/0403409), while its gaps are usually too narrow, and its spin splittings have had only one test against measurement (Sakano et al., arXiv:1205.3005)."}, "notes": ["The bands, and so the gap, were made self-consistent with spin–orbit coupling, with no atom moved.", "The crystal has an inversion, which with time reversal keeps every level twofold, so no band's spins are split.", "Coordinates of k are in the reciprocal axes of the conventional cell.", "The remaining notes are on the crystal's structure and ground state.", "The gap in r²SCAN is typically 20 to 30% too narrow, by our tests."], "values": {"r²SCAN_gap_without_the_coupling_eV": 4.34, "r²SCAN_gap_with_the_coupling_eV": 4.34, "valence_top_at": "near k = (0.5, 0.5, 0.17)", "conduction_bottom_at": "Γ", "valence_spin_splitting_meV": 0, "valence_spin_splitting_coefficient_α_eV_Å": 0, "conduction_spin_splitting_meV": 0, "conduction_spin_splitting_coefficient_α_eV_Å": 0}, "structure": {"origin_choice": 2, "cell": {"a": 3.79, "c": 14.785}, "sites": [["Sr", "2c", 0.25, 0.25, 0.0909], ["Sr", "2c", 0.25, 0.25, 0.3348], ["Al", "2c", 0.25, 0.25, 0.8007], ["O", "2c", 0.25, 0.25, 0.9224], ["O", "4f", 0.75, 0.25, 0.2224], ["Cl", "2c", 0.25, 0.25, 0.5815]], "relaxed_in": "r²SCAN", "starting_structure": "a calculated one from the Open Quantum Materials Database"}, "ground_state": {"method": "r²SCAN", "program": "dft", "energy_above_hull_meV_per_atom": 31, "magnetic_order": "none"}, "notes_on_the_results": {"notes": ["Without the coupling, neither edge is a threefold level that lies clear of the other bands, so no split-off energy is given."]}, "run_times": {"this_property": ["r²SCAN+SOC single point with band energies (14 atoms, 50 k-points, with a search for the band edges over many further k-points): 9 s on 16 vCPUs (Intel Xeon)."]}}